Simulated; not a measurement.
{"material": "HfO2 with Y on 6.25% of the cation sites, Gd on 6.25% of the cation sites and compensating vacancies on 3.12% of the O sites, stress-free", "wanted": "its permittivity, stiffness and piezoelectric constants", "series": ["HfO2 with 2 X on cation sites, 2 Gd on cation sites and 2 anion vacancies, in a cell of 32 formula units, stress-free: the element X changes", "Fluorite oxides with 2 Y on cation sites, 2 Gd on cation sites and 2 anion vacancies, in a cell of 32 formula units, stress-free: the host changes", "HfO2 with n Y on cation sites, n Gd on cation sites and n anion vacancies, in a cell of 32 formula units, stress-free: the number n changes", "HfO2 with 2 Y on cation sites, 2 X on cation sites and 2 anion vacancies, in a cell of 32 formula units, stress-free: the element X changes"], "method": "Plane-wave PAW DFT in our DFT code, at 0 K, in a neutral periodic cell of 32 formula units, Hf28Y2Gd2O62, with a smooth cutoff centred at 570 eV (510 in HSE06). Structures were searched with the learned potential PET-MAD, and relaxed on the forces of r²SCAN+rVV10. The cations are in one fixed quasi-random arrangement. Vacancies and guest anions are on the lowest sites that a search of each stress-free phase found. The search for the tetragonal phase leans against forms in which Hf and Zr lose their eighth bond, so such a form can lie lower. The cell's edges are relaxed and its angles held, but for the monoclinic one. The 4f shell of Gd is held in the core. Values in r²SCAN, PBEsol, LDA and HSE06 are each relaxed again in that functional, on its own lattice. Gaps are between the last filled and the first empty level on four k-points that include Γ, after a search for lower electronic states. Optical permittivities and Born charges are by perturbation theory, on k-points that our DFT code refines. The ions' harmonic response, the stiffness and the Berry phases are by finite differences on the k-point (¼, ¼, ¼), and in HSE06 on those four points.", "definitions": "Permittivities are relative and at fixed strain, stiffnesses are at fixed field, and piezoelectric constants are the proper ones. All are those of one domain, with no part from moving walls, hopping defects or a change of phase. Axes 1, 2 and 3 are x, y and z, which lie along or near each cell's a, b and c. In the polar phase a is the long axis, and c points along the polarisation as counted from the fluorite structure. The tetragonal phase has a cell like the fluorite's, and its fourfold axis is that of its largest shift, which is usually a. d33f is along c, with the plane across it clamped. A mean is a third of the trace. The effective polar frequency is that at which one vibration with all the Born charges' strength would give the ions' part of the permittivity. The shifts are means along axis 3, for a field or a strain along it, and linearity is tested only there. Coordinations are Hoppe's effective ones.", "known_errors": ["Mean errors of r²SCAN+rVV10 against measurements at room temperature, with marks that were set beforehand: monoclinic and polar fluorites' static permittivity, 17% on 4 values (mark 25%); bulk yttria-stabilised zirconia's static permittivity, 21% on 4 values (mark 20%) and 44% on 1 change with doping, which misses; doped tetragonal and cubic films' static permittivity, 41% on 6 values (mark 25%), which misses; yttria-stabilised zirconia's optical permittivity, 9% on 1 value (mark 10%).", "For HfO2 and its alloys alone, the sizes were off by these amounts: static permittivity −31 to +145% (8 values).", "For ZrO2 and its alloys alone, the sizes were off by these amounts: static permittivity −11 to +27% (6 values); optical permittivity +9% (1 value).", "Laboratories differ by up to about half on these permittivities. Stiffnesses, piezoelectric constants, strained films and uncompensated vacancies weren't checked against measurements.", "Against denser k-meshes, in one or two doped cells, the semilocal permittivities, stiffnesses and e33 moved by 0.2% at most, and the shears' e by under 2%, but the one k-point splits tetragonal HfO2's two equal principal values by up to 6%.", "In 16 polar cells VASP, along our DFT code's patterns of shifts, differed on average by 2.9% in the ions' part of ε33, 3.7% in e33 and 0.6% in C33.", "In 3 doped hafnias, the standard deviation between two or three quasi-random arrangements was 0 to 2% in the monoclinic phase's mean static permittivity, 1 to 5% in the polar one's, 18 to 39% in the tetragonal one's and 7 to 43% in e33.", "In 5 doped zirconias, the standard deviation between two or three quasi-random arrangements was 0 to 1% in the monoclinic phase's mean static permittivity, 1 to 10% in the polar one's, 2 to 7% in the tetragonal one's and 3 to 32% in e33."], "doubts": ["Some of these results are doubtful; see the notes after them."], "phases": {"polar orthorhombic (Pca2₁)": {"mean_static_permittivity": {"r²SCAN+rVV10": 21.7, "r²SCAN": 22.1, "PBEsol": 23.2, "LDA": 22.8, "HSE06": 21.5}, "static_permittivity_11_22_33": {"r²SCAN+rVV10": [19.1, 22.0, 23.9], "r²SCAN": [19.4, 22.8, 23.9], "PBEsol": [20.3, 23.8, 25.4], "LDA": [19.9, 22.9, 25.7], "HSE06": [18.8, 22.0, 23.7]}, "mean_optical_permittivity": {"r²SCAN+rVV10": 4.6, "r²SCAN": 4.58, "PBEsol": 4.99, "LDA": 5.01, "HSE06": 4.3}, "e33_C_per_m2": {"r²SCAN+rVV10": -0.85, "r²SCAN": -0.79, "PBEsol": -0.76, "LDA": -0.77, "HSE06": -0.75}, "e31_C_per_m2": {"r²SCAN+rVV10": -0.39, "r²SCAN": -0.83, "PBEsol": -0.31, "LDA": 0.39, "HSE06": -0.8}, "e32_C_per_m2": {"r²SCAN+rVV10": -1.12, "r²SCAN": -1.11, "PBEsol": -1.05, "LDA": -1.01, "HSE06": -1.04}, "e15_C_per_m2": {"r²SCAN+rVV10": 0.15, "r²SCAN": 0.02, "PBEsol": 0.16, "LDA": 0.39, "HSE06": 0.01}, "e24_C_per_m2": {"r²SCAN+rVV10": 0.64, "r²SCAN": 0.61, "PBEsol": 0.67, "LDA": 0.77, "HSE06": 0.55}, "d33_pm_per_V": {"r²SCAN+rVV10": -1.4, "r²SCAN": -0.9, "PBEsol": -1.3, "LDA": -1.8, "HSE06": -0.9}, "d31_pm_per_V": {"r²SCAN+rVV10": 1.0, "r²SCAN": -1.0, "PBEsol": 1.3, "LDA": 4.5, "HSE06": -1.1}, "d32_pm_per_V": {"r²SCAN+rVV10": -2.9, "r²SCAN": -2.2, "PBEsol": -2.9, "LDA": -3.8, "HSE06": -2.0}, "d15_pm_per_V": {"r²SCAN+rVV10": 2.6, "r²SCAN": 0.4, "PBEsol": 3.0, "LDA": 7.1, "HSE06": 0.2}, "d24_pm_per_V": {"r²SCAN+rVV10": 8.0, "r²SCAN": 7.8, "PBEsol": 9.2, "LDA": 10.3, "HSE06": 6.9}, "d33f_pm_per_V": {"r²SCAN+rVV10": -2.06, "r²SCAN": -1.99, "PBEsol": -1.9, "LDA": -1.71, "HSE06": -1.83}, "C11_C22_C33_GPa": {"r²SCAN+rVV10": [349, 382, 386], "r²SCAN": [338, 378, 384], "PBEsol": [333, 366, 370], "LDA": [349, 390, 391], "HSE06": [328, 384, 389]}, "C23_C13_C12_GPa": {"r²SCAN+rVV10": [133, 118, 150], "r²SCAN": [131, 110, 141], "PBEsol": [130, 114, 144], "LDA": [140, 128, 160], "HSE06": [130, 103, 136]}, "C44_C55_C66_GPa": {"r²SCAN+rVV10": [80, 65, 107], "r²SCAN": [79, 65, 104], "PBEsol": [74, 60, 100], "LDA": [76, 62, 106], "HSE06": [81, 63, 103]}, "Hill_bulk_and_shear_moduli_GPa": {"r²SCAN+rVV10": [212, 95], "r²SCAN": [206, 94], "PBEsol": [204, 89], "LDA": [219, 91], "HSE06": [203, 94]}, "gap_eV": {"r²SCAN+rVV10": 4.2, "r²SCAN": 4.26, "PBEsol": 3.78, "LDA": 3.77, "HSE06": 5.37}, "lattice_constants_A": {"r²SCAN+rVV10": [5.252, 5.06, 5.113], "r²SCAN": [5.269, 5.072, 5.128], "PBEsol": [5.247, 5.058, 5.109], "LDA": [5.195, 5.019, 5.066], "HSE06": [5.267, 5.076, 5.129]}, "what_explains_them_in_r²SCAN+rVV10": {"volume_per_cation_site_A3": 33.97, "density_g_per_cm3": 9.902, "by_element": {"Y": {"coordination": 6.8, "bond_A": 2.287, "bader_charge_e": 2.25, "mean_born_charge_e": 3.96, "shift_against_O_pm_per_MV_per_cm": 0.98, "shift_against_O_pm_per_percent_of_strain": -1.3}, "Hf": {"coordination": 6.5, "bond_A": 2.124, "bader_charge_e": 2.72, "mean_born_charge_e": 5.13, "shift_against_O_pm_per_MV_per_cm": 0.85, "shift_against_O_pm_per_percent_of_strain": -0.65}, "Gd": {"coordination": 6.8, "bond_A": 2.314, "bader_charge_e": 2.2, "mean_born_charge_e": 3.98, "shift_against_O_pm_per_MV_per_cm": 0.92, "shift_against_O_pm_per_percent_of_strain": -1.3}, "O": {"coordination": 3.3, "bond_A": 2.137, "bader_charge_e": -1.37, "mean_born_charge_e": -2.57}}, "largest_shear_stress_that_the_held_shape_leaves_GPa": 0.7, "anions'_mean_polar_shift_A": 0.246, "vacancies'_and_guest_anions'_sites": [{"what": "anion vacancy", "bonded_sites": ["Gd", "Hf", "Hf"], "nearest_dopant_A": 2.0, "nearest_vacancy_A": 5.8}, {"what": "anion vacancy", "bonded_sites": ["Hf", "Hf", "Hf"], "nearest_dopant_A": 3.5, "nearest_vacancy_A": 5.8}], "effective_polar_frequency_per_cm": 293, "ions'_part_of_the_permittivity_33": {"linear": 19.3, "between fields of ±1 MV/cm": 19.4}, "with_the_ions_clamped": {"e33_C_per_m2": 0.5, "C33_GPa": 431}, "ions'_part_of_e33_C_per_m2": {"linear": -1.34, "between strains of ±0.5%": -1.35}}}, "tetragonal (P4₂/nmc)": {"mean_static_permittivity": {"r²SCAN+rVV10": 29.3, "r²SCAN": 34.4, "PBEsol": 30.0, "LDA": 29.2, "HSE06": 33.3}, "static_permittivity's_principal_values": {"r²SCAN+rVV10": [25.8, 30.4, 31.6], "r²SCAN": [30.1, 31.3, 41.7], "PBEsol": [27.5, 30.3, 32.3], "LDA": [26.5, 30.2, 30.9], "HSE06": [28.3, 30.9, 40.8]}, "mean_optical_permittivity": {"r²SCAN+rVV10": 4.65, "r²SCAN": 4.62, "PBEsol": 5.04, "LDA": 5.06, "HSE06": 4.35}, "Hill_bulk_and_shear_moduli_GPa": {"r²SCAN+rVV10": [216, 71]}, "gap_eV": {"r²SCAN+rVV10": 4.87, "r²SCAN": 4.84, "PBEsol": 4.33, "LDA": 4.32, "HSE06": 6.02}, "lattice_constants_A": {"r²SCAN+rVV10": [5.111, 5.11, 5.128], "r²SCAN": [5.125, 5.127, 5.143], "PBEsol": [5.106, 5.103, 5.128], "LDA": [5.062, 5.058, 5.078], "HSE06": [5.123, 5.124, 5.138]}, "share_of_Hf_and_Zr_with_eight_bonds_of_those_that_vacancies_allow": {"r²SCAN+rVV10": 0.52, "r²SCAN": 0.57, "PBEsol": 0.57, "LDA": 0.57, "HSE06": 0.57}, "what_explains_them_in_r²SCAN+rVV10": {"volume_per_cation_site_A3": 33.48, "density_g_per_cm3": 10.046, "by_element": {"Y": {"coordination": 7.5, "bond_A": 2.303, "bader_charge_e": 2.26, "mean_born_charge_e": 3.95, "shift_against_O_pm_per_MV_per_cm": 0.99}, "Hf": {"coordination": 6.7, "bond_A": 2.135, "bader_charge_e": 2.73, "mean_born_charge_e": 5.2, "shift_against_O_pm_per_MV_per_cm": 0.91}, "Gd": {"coordination": 7.9, "bond_A": 2.382, "bader_charge_e": 2.23, "mean_born_charge_e": 4.01, "shift_against_O_pm_per_MV_per_cm": 0.69}, "O": {"coordination": 3.4, "bond_A": 2.154, "bader_charge_e": -1.38, "mean_born_charge_e": -2.6}}, "largest_shear_stress_that_the_held_shape_leaves_GPa": 1.0, "anions'_mean_tetragonal_shift_along_a_b_c_A": [0.09, 0.1, 0.15], "vacancies'_and_guest_anions'_sites": [{"what": "anion vacancy", "bonded_sites": ["Hf", "Hf", "Hf", "Hf"], "nearest_dopant_A": 4.2, "nearest_vacancy_A": 6.3}, {"what": "anion vacancy", "bonded_sites": ["Hf", "Hf", "Hf", "Hf"], "nearest_dopant_A": 4.2, "nearest_vacancy_A": 6.3}], "effective_polar_frequency_per_cm": 245, "ions'_part_of_the_permittivity_33": {"linear": 22.0, "between fields of ±1 MV/cm": 22.1}}}, "monoclinic (P2₁/c)": {"mean_static_permittivity": {"r²SCAN+rVV10": 17.2, "r²SCAN": 17.6, "PBEsol": 18.1, "LDA": 17.3, "HSE06": 17.0}, "static_permittivity's_principal_values": {"r²SCAN+rVV10": [14.8, 17.6, 19.1], "r²SCAN": [15.3, 18.0, 19.6], "PBEsol": [15.7, 18.5, 20.2], "LDA": [14.9, 17.7, 19.3], "HSE06": [14.9, 17.3, 18.7]}, "mean_optical_permittivity": {"r²SCAN+rVV10": 4.47, "r²SCAN": 4.43, "PBEsol": 4.82, "LDA": 4.85, "HSE06": 4.16}, "Hill_bulk_and_shear_moduli_GPa": {"r²SCAN+rVV10": [191, 93]}, "gap_eV": {"r²SCAN+rVV10": 4.19, "r²SCAN": 4.24, "PBEsol": 3.71, "LDA": 3.67, "HSE06": 5.32}, "lattice_constants_A": {"r²SCAN+rVV10": [5.3, 5.144, 5.204], "r²SCAN": [5.326, 5.164, 5.209], "PBEsol": [5.304, 5.148, 5.199], "LDA": [5.251, 5.101, 5.16], "HSE06": [5.331, 5.175, 5.204]}, "what_explains_them_in_r²SCAN+rVV10": {"angles_deg": [90.0, 90.0, 98.9], "volume_per_cation_site_A3": 35.04, "density_g_per_cm3": 9.6, "by_element": {"Y": {"coordination": 6.7, "bond_A": 2.274, "bader_charge_e": 2.24, "mean_born_charge_e": 3.88, "shift_against_O_pm_per_MV_per_cm": 0.49}, "Hf": {"coordination": 6.5, "bond_A": 2.12, "bader_charge_e": 2.71, "mean_born_charge_e": 5.07, "shift_against_O_pm_per_MV_per_cm": 0.52}, "Gd": {"coordination": 6.5, "bond_A": 2.307, "bader_charge_e": 2.2, "mean_born_charge_e": 4.0, "shift_against_O_pm_per_MV_per_cm": 0.55}, "O": {"coordination": 3.4, "bond_A": 2.134, "bader_charge_e": -1.37, "mean_born_charge_e": -2.54}}, "largest_shear_stress_that_the_held_shape_leaves_GPa": 0.7, "vacancies'_and_guest_anions'_sites": [{"what": "anion vacancy", "bonded_sites": ["Gd", "Hf", "Hf"], "nearest_dopant_A": 2.1, "nearest_vacancy_A": 5.5}, {"what": "anion vacancy", "bonded_sites": ["Hf", "Hf", "Hf"], "nearest_dopant_A": 3.6, "nearest_vacancy_A": 5.5}], "effective_polar_frequency_per_cm": 334, "ions'_part_of_the_permittivity_33": {"linear": 13.1, "between fields of ±1 MV/cm": 13.1}}}}, "changes": {"from": "HfO2, stress-free", "the polar phase's mean static permittivity": {"r²SCAN+rVV10": 0.8, "r²SCAN": 0.5, "PBEsol": 0.9, "LDA": 1.7, "HSE06": 0.7, "methods_agree_on_the_sign": "yes"}, "the polar phase's e33, in C/m²": {"r²SCAN+rVV10": 0.55, "r²SCAN": 0.48, "PBEsol": 0.58, "LDA": 0.7, "HSE06": 0.55, "methods_agree_on_the_sign": "yes"}, "the polar phase's d33 with its plane clamped, in pm/V": {"r²SCAN+rVV10": 1.36, "r²SCAN": 1.11, "PBEsol": 1.52, "LDA": 1.93, "HSE06": 1.28, "methods_agree_on_the_sign": "yes"}, "the tetragonal phase's mean static permittivity": {"r²SCAN+rVV10": -50.3, "r²SCAN": -87.7, "PBEsol": -55.4, "LDA": -27.0, "HSE06": -48.0, "methods_agree_on_the_sign": "yes"}, "the monoclinic phase's mean static permittivity": {"r²SCAN+rVV10": -0.1, "r²SCAN": 0.0, "PBEsol": -0.1, "LDA": -0.2, "HSE06": 0.0, "methods_agree_on_the_sign": "too close to tell"}}, "r²SCAN+rVV10_structure_of_the_polar_phase": {"cell_A": [[10.504, 0.0, 0.0], [0.0, 10.119, 0.0], [0.0, 0.0, 10.226]], "fractional_positions": {"Y": "0.9855 0.9968 0.9999; 0.4963 0.4878 0.5002", "Hf": "0.9837 0.9902 0.5057; 0.0160 0.7573 0.7541; 0.0188 0.7580 0.2487; 0.9809 0.4930 0.9976; 0.9918 0.4943 0.4932; 0.0174 0.2589 0.7512; 0.0206 0.2611 0.2499; 0.7653 0.9899 0.7496; 0.7656 0.9923 0.2594; 0.7406 0.7710 0.0186; 0.7353 0.7575 0.4992; 0.7690 0.4915 0.2481; 0.7350 0.2603 0.9986; 0.7591 0.2543 0.4846; 0.4810 0.9921 0.9991; 0.4753 0.9747 0.4845; 0.4970 0.7659 0.7458; 0.5127 0.7525 0.2426; 0.4825 0.4941 0.0068; 0.5084 0.2611 0.7683; 0.2608 0.9954 0.7502; 0.2615 0.9908 0.2485; 0.2321 0.7577 0.9990; 0.2283 0.7543 0.5032; 0.2687 0.4915 0.7507; 0.2667 0.4909 0.2527; 0.2312 0.2650 0.0060; 0.2379 0.2598 0.5038", "Gd": "0.7612 0.4856 0.7316; 0.5135 0.2546 0.2487", "O": "0.8576 0.8507 0.8766; 0.8798 0.8487 0.6279; 0.8663 0.8585 0.3811; 0.8765 0.8544 0.1374; 0.9250 0.5971 0.8230; 0.8236 0.5861 0.5410; 0.9379 0.5899 0.3101; 0.8140 0.5941 0.0638; 0.8719 0.3459 0.8745; 0.8962 0.3539 0.6152; 0.8786 0.3586 0.3676; 0.8849 0.3610 0.1231; 0.9290 0.0903 0.8090; 0.8161 0.0860 0.5773; 0.9241 0.1019 0.3372; 0.8109 0.1043 0.0954; 0.6147 0.8622 0.8741; 0.6216 0.9073 0.6211; 0.6113 0.8745 0.3749; 0.6316 0.9043 0.1280; 0.6055 0.6462 0.6267; 0.6808 0.6548 0.3240; 0.5728 0.6628 0.0676; 0.6104 0.3966 0.8746; 0.6306 0.3245 0.6178; 0.6424 0.3894 0.3731; 0.6375 0.3999 0.1179; 0.6772 0.1495 0.8231; 0.6636 0.1266 0.3659; 0.5657 0.1611 0.0508; 0.3592 0.8611 0.8735; 0.3757 0.8563 0.6214; 0.3627 0.8454 0.3760; 0.3842 0.8569 0.1232; 0.4394 0.5970 0.8313; 0.3259 0.6023 0.5849; 0.4337 0.5883 0.3114; 0.3184 0.5973 0.0746; 0.3661 0.3602 0.8802; 0.3834 0.3511 0.6364; 0.3618 0.3581 0.3811; 0.3734 0.3635 0.1227; 0.4326 0.0850 0.8193; 0.3396 0.0987 0.5743; 0.4249 0.0723 0.3219; 0.3191 0.0932 0.0729; 0.1187 0.8900 0.8691; 0.1323 0.8957 0.6234; 0.1130 0.8953 0.3756; 0.1379 0.8867 0.1276; 0.1818 0.6556 0.8226; 0.0675 0.6586 0.5763; 0.1804 0.6560 0.3291; 0.0643 0.6623 0.0684; 0.1172 0.3956 0.8758; 0.1393 0.3965 0.6252; 0.1210 0.3920 0.3752; 0.1307 0.4038 0.1267; 0.1820 0.1592 0.8278; 0.0761 0.1544 0.5763; 0.1822 0.1570 0.3257; 0.0744 0.1688 0.0814"}}, "notes_on_the_results": {"doubts": ["In every method the tetragonal cell has distorted with the cell's own period, and only 52 to 57% of the Hf and Zr that could have eight bonds keep them. That can halve its permittivity."]}, "run_times": ["one phase's search with PET-MAD, and its r²SCAN+rVV10 relaxations in our DFT code, 6 runs (94 atoms): 1,247 to 4,991 s each on 8 vCPUs (AMD EPYC, Intel Xeon).", "r²SCAN+rVV10 relaxations and responses to fields and strains, for 3 phases, in our DFT code (94 atoms): 6,925 s on 16 vCPUs (Intel Xeon).", "the phases relaxed again in r²SCAN, in our DFT code, with steps from PET-MAD (94 atoms): 342 s on 8 vCPUs (AMD EPYC 9755).", "r²SCAN relaxations and responses to fields and strains, for 3 phases, in our DFT code (94 atoms): 5,331 s on 16 vCPUs (Intel Xeon).", "the phases relaxed again in PBEsol, in our DFT code, with steps from PET-MAD (94 atoms): 222 s on 8 vCPUs (Intel Xeon).", "PBEsol relaxations and responses to fields and strains, for 3 phases, in our DFT code (94 atoms): 2,384 s on 16 vCPUs (Intel Xeon 6975P-C).", "the phases relaxed again in LDA, in our DFT code, with steps from PET-MAD (94 atoms): 160 s on 8 vCPUs (AMD EPYC).", "LDA relaxations and responses to fields and strains, for 3 phases, in our DFT code (94 atoms): 1,131 s on 16 vCPUs (AMD EPYC).", "HSE06 relaxations and responses to fields and strains, for 3 phases, in our DFT code (94 atoms): 29,370 s on 16 vCPUs (Intel Xeon)."]}